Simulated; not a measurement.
{"formula": "AuSO4", "space_group": "P-1", "property": "spin–orbit splittings at the band edges", "method": {"name": "r²SCAN with spin–orbit coupling", "program": "dft", "known_error": "In our tests on 11 semiconductors with no atom heavier than tellurium, r²SCAN's split-off energies were typically 5% under the measured ones (in Carrier and Wei, arXiv:cond-mat/0403409), while its gaps are usually too narrow, and its spin splittings have had only one test against measurement (Sakano et al., arXiv:1205.3005)."}, "notes": ["The bands, and so the gap, were made self-consistent with spin–orbit coupling, with no atom moved.", "The crystal has an inversion, which with time reversal keeps every level twofold, so no band's spins are split.", "Coordinates of k are in the reciprocal axes of the conventional cell."], "caution": "The crystal's structure or ground state is in some doubt; see the notes after the results.", "values": {"r²SCAN_gap_without_the_coupling_eV": 0.48, "r²SCAN_gap_with_the_coupling_eV": 0.41, "valence_top_at": "zone-boundary point k = (0.5, 0, 0.5)", "conduction_bottom_at": "near k = (−0.38, 0.27, 0.1)", "valence_spin_splitting_meV": 0, "valence_spin_splitting_coefficient_α_eV_Å": 0, "conduction_spin_splitting_meV": 0, "conduction_spin_splitting_coefficient_α_eV_Å": 0}, "structure": {"cell": {"a": 4.756, "b": 4.938, "c": 8.266, "alpha": 72.98, "beta": 73.05, "gamma": 68.97}, "sites": [["Au", "1a", 0, 0, 0], ["Au", "1h", 0.5, 0.5, 0.5], ["S", "2i", 0.1636, 0.4146, 0.2627], ["O", "2i", 0.1271, 0.736, 0.2266], ["O", "2i", 0.1486, 0.6412, 0.6918], ["O", "2i", 0.2821, 0.2832, 0.431], ["O", "2i", 0.3495, 0.2614, 0.1277]], "relaxed_in": "r²SCAN+rVV10", "starting_structure": "a calculated one from the Alexandria database"}, "ground_state": {"method": "r²SCAN+rVV10", "program": "dft", "energy_above_hull_meV_per_atom": 61, "magnetic_order": "none"}, "notes_on_the_results": {"notes": ["Without the coupling, neither edge is a threefold level that lies clear of the other bands, so no split-off energy is given.", "The remaining notes are on the crystal's structure and ground state.", "The crystal lies 61 meV per atom above another structure of this formula, a measured one (COD 1510264) in space group Pbca.", "In r²SCAN+rVV10, a gap as narrow as this crystal's is often half the real one, or less."]}, "run_times": {"this_property": ["r²SCAN single point (12 atoms, 75 k-points): 13 s on 4 vCPUs (AMD EPYC).", "r²SCAN single point (12 atoms, 224 k-points): 9 s on 16 vCPUs (AMD EPYC).", "r²SCAN single point with band energies, 2 runs (12 atoms, 144 k-points): 12 s (bands at 105 k-points) and 13 s (bands at 414 k-points) on 16 vCPUs (AMD EPYC).", "r²SCAN+SOC single point with band energies (12 atoms, 90 k-points, with a search for the band edges over many further k-points): 22 s on 16 vCPUs (AMD EPYC).", "Together these used 16 vCPU-minutes."]}}